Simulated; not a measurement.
{"formula": "CaAg2Ga3", "space_group": "P6/mmm", "property": "orbital make-up of the electronic states", "method": {"name": "r²SCAN, with Löwdin's projections of the states", "program": "our DFT code", "known_error": "In our tests on 61 crystals, our DFT code and VASP agreed within 0.05 eV on a centre and 1 point on a share nine times in ten, but another choice of orbitals often changes a share by 10 to 60% of itself, and typically moves a centre by 0.1 eV, or by 0.3 for an early metal's d and 0.7 for a metal's p."}, "notes": ["Our DFT code projects the states on free atoms' orbitals, made orthogonal by Löwdin's method, and our own script averages over energy, so counts and shares are approximate.", "A shell's centre is the mean energy of the middle 80% of its filled states, over all its element's atoms, and its marks are the means around their 10% and 90% points. Its count includes its share of the bonds, so a formally empty shell has one too.", "Energies are from the Fermi level, and states are counted down to −12 eV, or −17 for Ga 4s and Ga 4p. A shell may have gaps between its marks, so its centre is a mean and needn't be a level. Weight in a distant band can pull a mark far out, and the centre too.", "Densities of states are of both spins, and are converged to about 5%, except beside narrow peaks and in dips. Those at the Fermi level are averaged over about 0.1 eV, so beside a steep edge they take in its tail.", "The rest of the states lies in shells that aren't named, such as most elements' outer s, or in no orbital, as between the atoms. Most metals' empty p shells aren't projected on, so their neighbours' counts and shares take in part of that weight.", "The empty d shell of Ca is projected on for the shares, and not for the counts.", "The d shell of Ca is wide enough to take in part of the neighbours' states, so its weight at the Fermi level can be too high."], "structure": {"cell": {"a": 5.471, "c": 4.43}, "sites": [["Ca", "1a", 0, 0, 0], ["Ag", "2c", "1/3", "2/3", 0], ["Ga", "3g", 0.5, 0, 0.5]], "relaxed_in": "r²SCAN", "starting_structure": "a calculated one from the Alexandria database"}, "values": {"filled_shells": {"Ag 4d": {"electrons_per_atom": 9.7, "centre_eV": -5.68, "lower_mark_eV": -6.5, "upper_mark_eV": -4.5}, "Ga 4s": {"electrons_per_atom": 1.2, "centre_eV": -6.73, "lower_mark_eV": -9.9, "upper_mark_eV": -2.0}, "Ga 4p": {"electrons_per_atom": 2.6, "centre_eV": -3.41, "lower_mark_eV": -8.1, "upper_mark_eV": -0.6}}, "states_at_the_fermi_level_per_eV_per_atom": 0.27, "mean_states_per_eV_per_atom_in_ranges_from_the_fermi_level": {"−1.5 to 0 eV": 0.35, "−0.3 to 0 eV": 0.27, "0 to 0.3 eV": 0.26, "0 to 1.5 eV": 0.3}, "shares_at_the_fermi_level_percent": {"Ga 4p": 54, "Ca 3d": 17, "Ga 4s": 13, "Ag 4d": 7, "the rest": 10}, "states_at_the_fermi_level_per_eV_per_atom_of_its_element": {"Ca 3d": 0.28, "Ag 4d": 0.054, "Ga 4s": 0.068, "Ga 4p": 0.29}}, "ground_state": {"method": "r²SCAN", "program": "our DFT code", "energy_above_hull_meV_per_atom": 63, "magnetic_order": "none"}, "notes_on_the_results": {"notes": ["Within 1.5 eV of the Fermi level the density of states, per eV and atom and averaged over about 0.1 eV, is highest (0.43) at −0.85 eV. Within 1.5 eV of the Fermi level it is lowest (0.25) at +0.40 eV."]}, "run_times": {"this_property": ["Our DFT code, r²SCAN single point with density of states, 2 runs (6 atoms, 8×8×8 k-mesh, 2,940-point k-mesh for the density of states): 26 to 27 s each on 4 vCPUs (AMD EPYC).", "Of these, the runs added for the analysis of the shells (methods run: r²SCAN) used 1.7 vCPU-minutes.", "Of these, the runs added for the analysis of the Fermi level (methods run: r²SCAN) used 1.8 vCPU-minutes.", "A calculation may also rest on runs that weren't added for it."]}}